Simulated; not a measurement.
{"formula": "K2YNb5O15", "space_group": "Cmmm", "property": "electronic permittivity and Born charges", "method": {"name": "HSE06 perturbation theory, with the ions held, on the structure from r²SCAN", "program": "dft", "known_error": "In our tests of HSE06 on 19 crystals without moments, the electronic permittivity was typically 2% from the measured one, and at worst 35% too low."}, "notes": ["The indices and the reflectance, at normal incidence, hold well below the gap and above the vibrations, and the polarisability is by Clausius and Mossotti's relation. A single permittivity is a mean over directions, and the single index and the reflectance follow from the mean electronic permittivity. The principal indices are listed lowest first, and the birefringence is their spread.", "Tensors have x along a and y in the plane of a and b, and a Born tensor is that of the atom at its site's listed position, with a row for each direction of the field. An element's sites are numbered in the structure's order.", "The remaining notes are on the crystal's structure and ground state.", "The gap in r²SCAN is typically 20 to 30% too narrow, by our tests."], "caution": "Some of these results are doubtful; see the notes after them.", "structure": {"cell": {"a": 10.312, "b": 15.271, "c": 3.918}, "sites": [["K", "4i", 0, 0.2995, 0], ["Y", "2a", 0, 0, 0], ["Nb", "2c", 0.5, 0, 0.5], ["Nb", "8q", 0.1891, 0.1296, 0.5], ["O", "2b", 0.5, 0, 0], ["O", "4f", 0.25, 0.25, 0.5], ["O", "4h", 0.128, 0, 0.5], ["O", "4j", 0, 0.1617, 0.5], ["O", "8p", 0.1639, 0.1162, 0], ["O", "8q", 0.1346, 0.4073, 0.5]], "relaxed_in": "r²SCAN", "starting_structure": "a calculated one from the Materials Project"}, "values": {"electronic_permittivity": 4.93, "refractive_index": 2.22, "principal_refractive_indices": [2.151, 2.227, 2.284], "birefringence": 0.133, "reflectance_below_the_gap": 0.144, "electronic_polarisability_Å3_per_formula_unit": 41.8, "electronic_permittivity_tensor": [[5.22, 0, 0], [0, 4.63, 0], [0, 0, 4.96]], "born_charges_e": [{"site": "K", "mean": 1.25, "tensor": [[1.17, 0, 0], [0, 1.38, 0], [0, 0, 1.18]]}, {"site": "Y", "mean": 3.81, "tensor": [[4.04, 0, 0], [0, 3.23, 0], [0, 0, 4.15]]}, {"site": "Nb1", "mean": 9.24, "tensor": [[10.28, 0, 0], [0, 7.36, 0], [0, 0, 10.09]]}, {"site": "Nb2", "mean": 8.32, "tensor": [[8.86, -0.06, 0], [0.41, 7.96, 0], [0, 0, 8.13]]}, {"site": "O1", "mean": -3.6, "tensor": [[-1.65, 0, 0], [0, -1.34, 0], [0, 0, -7.79]]}, {"site": "O2", "mean": -3.46, "tensor": [[-2.08, -1.67, 0], [-2.16, -7.11, 0], [0, 0, -1.19]]}, {"site": "O3", "mean": -2.96, "tensor": [[-2.1, 0, 0], [0, -4.4, 0], [0, 0, -2.38]]}, {"site": "O4", "mean": -3.27, "tensor": [[-6.3, 0, 0], [0, -1.73, 0], [0, 0, -1.79]]}, {"site": "O5", "mean": -3.16, "tensor": [[-1.69, -0.27, 0], [-0.37, -1.54, 0], [0, 0, -6.25]]}, {"site": "O6", "mean": -3.3, "tensor": [[-5.68, 2.31, 0], [2.06, -2.8, 0], [0, 0, -1.41]]}]}, "ground_state": {"method": "r²SCAN", "program": "dft", "energy_above_hull_meV_per_atom": 17, "magnetic_order": "none"}, "notes_on_the_results": {"notes": ["The structure's stability wasn't tested in HSE06. In r²SCAN a vibration at Γ is imaginary, at 212i cm⁻¹."]}, "run_times": {"this_property": ["HSE06 single point (23 atoms, 16 k-points): 22 s on 16 vCPUs (Intel Xeon).", "HSE06 DFPT permittivity and Born charges with their ground state (23 atoms, 16 k-points, further k-points of its own for the field's response): 78 s on 16 vCPUs (AMD EPYC).", "Together these used 27 vCPU-minutes."]}}